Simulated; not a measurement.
{"formula": "TaFe", "space_group": "Pm-3m", "property": "Bader charges", "method": {"name": "r²SCAN, with Bader's analysis of the density", "program": "our DFT code", "known_error": "In our tests on over 100 crystals, our DFT code's and VASP's mean charges of an element differed by 0.01 e in the median, and by about 0.3 e at most, in perchlorates, where our DFT code's match a calculation with all the electrons."}, "notes": ["A Bader charge is not an oxidation state: in a salt it's usually smaller, and in an alloy it also counts how the atoms share the space.", "Our own script averages the atoms' charges, and gives any maximum of the density on a bond between two like atoms of a non-metal or metalloid to those atoms.", "Electrons between the atoms, as in an electride, count as an atom's unless the density has a maximum there.", "The values leave out spin–orbit coupling.", "The remaining notes are on the crystal's structure and ground state.", "r²SCAN puts the magnetic metals Cr, Fe and Co too low in energy beside many of their compounds, so one that has been made can seem unstable, most of all where that element is among its competing phases.", "r²SCAN can give a metal moments that are too large, or that the real one lacks, and can choose the wrong order."], "caution": "The crystal's structure or ground state is in some doubt; see the notes after the results.", "values": {"mean_charges_e": {"Ta": 0.84, "Fe": -0.84}, "mean_basin_volumes_Å3": {"Ta": 14.7, "Fe": 14.1}}, "structure": {"cell": {"a": 3.062}, "sites": [["Ta", "1a", 0, 0, 0], ["Fe", "1b", 0.5, 0.5, 0.5]], "relaxed_in": "r²SCAN", "starting_structure": "a calculated one from the Open Quantum Materials Database"}, "ground_state": {"method": "r²SCAN", "program": "our DFT code", "energy_above_hull_meV_per_atom": 43, "magnetic_order": "ferromagnetic"}, "notes_on_the_results": {"notes": ["The remaining notes are on the crystal's structure and ground state.", "Another structure of this formula, one from the Materials Project in space group R-3m, lies 42 meV per atom below the crystal."]}, "run_times": {"this_property": ["Our DFT code, r²SCAN single point with Bader charges (2 atoms, 8,192 k-points, spin-polarised): 33 s on 4 vCPUs (Intel Xeon)."]}}